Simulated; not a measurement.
{"formula": "Mn2Co4Sn2C", "space_group": "I4/mmm", "property": "magnetocrystalline anisotropy and orbital moments", "method": {"name": "r²SCAN with spin–orbit coupling, in the projected form, by second variation, summed by tetrahedra, without the spins' canting", "program": "dft", "known_error": "On 20 ferromagnetic metals in our tests, given their measured structures and orders, it had the measured easy direction for 16 and the anisotropy constant within a factor of two for 10, but another order can reverse its sign. r²SCAN has no unique form for spins that can tilt. On 60 random magnets with small cells, in the DFT code but with smearing, older PAW data and coarser k-meshes, the spin–orbit part in its multicollinear form, which we trust less, differed from the projected form's by a median of 21%, and had the other sign for 6."}, "notes": ["These values belong to the calculated collinear order, which may well not be the real one, and another order would have others.", "In the calculated order, spins are parallel out to 2.71 Å, and opposed in all of the Co–Mn pairs at 2.80 Å and in none of the Mn–Mn pairs at 2.93 Å. The real crystal's pattern can be another.", "The anisotropy is for 0 K, and includes the dipolar energy. We haven't tested the orbital moments against measurements.", "The remaining notes are on the crystal's structure and ground state.", "r²SCAN puts the magnetic metals Cr, Fe and Co too low in energy beside many of their compounds, so one that has been made can seem unstable, most of all where that element is among its competing phases.", "r²SCAN can give a metal moments that are too large, or that the real one lacks, and can choose the wrong order."], "caution": "Some of these results are doubtful; see the notes after them.", "structure": {"cell": {"a": 5.678, "c": 7.011}, "sites": [["Mn", "4e", 0, 0, 0.291], ["Co", "8h", 0.2388, 0.2388, 0], ["Sn", "4d", 0, 0.5, 0.25], ["C", "2a", 0, 0, 0]], "relaxed_in": "r²SCAN", "starting_structure": "a calculated one from the Alexandria database"}, "values": {"anisotropy_constant_MJ_per_m3": 0.16, "anisotropy_energy_meV_per_magnetic_atom": 0.019, "easy_axis": "c", "direction_is_clear_of_the_k_point_error": true, "orbital_moments_μB": {"spins along c": {"Mn": 0.018, "Co": 0.033, "C": 0.006}, "spins along a": {"Mn": 0.014, "Co": 0.051, "C": 0.002}}}, "ground_state": {"method": "r²SCAN", "program": "dft", "energy_above_hull_meV_per_atom": 101, "magnetic_order": "antiferromagnetic", "kind_of_order_is_decided_in_this_method": false}, "notes_on_the_results": {"notes": ["Spin–orbit coupling is added to the collinear state by second variation. In r²SCAN the spin moments within atomic spheres are Mn ±3.12, Co ±1.09, C ±0.11 μB. The magnetic atoms are taken to be those of Mn and Co.", "The easy axis is c. Spins at right angles to it, along a, cost 0.0187 meV per magnetic atom more, so K = 0.159 MJ/m³, to within about 0.033 from the k-points and how they are summed.", "In meV per magnetic atom, the energy along a less that along c is made of +0.0212 from spin–orbit coupling in second variation with smearing, +0.0077 from removing the smearing and −0.0102 from the dipolar fields between the atoms (without a sample's shape). Half the change in each element's spin–orbit energy is Mn −0.0474, Co +0.0761, Sn −0.0086, C +0.0003. That splits what two elements cause together equally between them, and would add up to the first part if second order were exact.", "Orbital moments are means over a site's atoms, projected on orthogonalised (Löwdin) atomic orbitals, in second variation, and positive where parallel to the atom's spin.", "The elements' parts nearly cancel, so second variation may be far off a self-consistent result.", "The dipolar part is summed over the spin density of the run without spin–orbit coupling. It leaves out each atom's field on itself, taking an atom to be all the points that lie nearest to it. With touching spheres as the atoms, it would be −0.0130 meV per magnetic atom, in place of −0.0102.", "In its projected form, r²SCAN sees the spin density only along the direction that is being tested, so a tilt of the spins away from that direction has no exchange field. Symmetry lets the spins cant when they lie along some of these directions. The projected form leaves out the energy of that canting, which can exceed the whole anisotropy, and reverse its sign.", "The finest k-mesh has 1,728 points. The directions' energies are summed on it by tetrahedra, which have no smearing but converge more slowly with the k-mesh. The density, the spin and orbital moments and the elements' shares have a Gaussian smearing of 0.1 eV. The PAW data and the cutoff, of 561 eV, are the defaults of the DFT code.", "The remaining notes are on the crystal's structure and ground state.", "The magnetic order is undecided, since the lowest states are too close to rank with confidence."]}, "run_times": {"this_property": ["r²SCAN single point (18 atoms, 216 k-points, spin-polarised): 30 s on 8 vCPUs (Intel Xeon).", "NumPy and SciPy, dipolar sum over the spin density: 8 s on 8 vCPUs (Intel Xeon).", "r²SCAN single point with force-theorem magnetic anisotropy, continued from the converged state (18 atoms, 216 k-points, 1,728-point k-mesh for the non-self-consistent bands, spin-polarised): 7.0 min on 8 vCPUs (Intel Xeon).", "Together these used 61 vCPU-minutes."]}}